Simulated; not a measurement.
{"formula": "ZnC4N4H2S6", "space_group": "Pbcn", "property": "relaxed structure and formation energy", "method": {"name": "r²SCAN+rVV10", "program": "dft", "known_error": "On molecular and organic crystals with hydrogen in our tests, none with a Hubbard U, it put 14 formation energies 0.1 eV per atom below their measured enthalpies, and made volumes 5% too small, on average. Its competing phases and elements may have used any of our builds. Put on one zero, their energies agreed within 0.13 meV per atom in nine of ten, but about one magnetic run in fifty ended in another state."}, "notes": ["A learned potential took the relaxation's first steps, and DFT finished it. No distortion of lower symmetry was looked for, except any that an order of spins or orbitals brings, so the crystal may be unstable against one.", "The hull is built from a list of measured and predicted phases of these elements, in the same method. Most of those were relaxed by a learned potential and then loosely by DFT, which in a few left the potential's cell as it was.", "A label such as C1 counts that element's sites, in the structure's order.", "The formation energy is relative to hcp Zn, graphite, N₂ molecules, H₂ molecules and orthorhombic S₈.", "Our list of phases has no other structure of this formula, so none was compared.", "The gap in r²SCAN+rVV10 is typically 20 to 30% too narrow, by our tests."], "structure": {"cell": {"a": 12.688, "b": 11.572, "c": 7.499}, "sites": [["Zn", "4c", 0, 0.1522, 0.25], ["C", "8d", 0.0938, 0.3045, 0.5716], ["C", "8d", 0.2428, 0.1187, 0.2006], ["N", "8d", 0.168, 0.2293, 0.6189], ["N", "8d", 0.2413, 0.2316, 0.1919], ["H", "8d", 0.1566, 0.1417, 0.6176], ["S", "8d", 0.0287, 0.2757, 0.0073], ["S", "8d", 0.145, 0.0326, 0.287], ["S", "8d", 0.1408, 0.4416, 0.6158]], "relaxed_in": "r²SCAN+rVV10", "before_relaxation": {"source": "a measured one from the Crystallography Open Database", "space_group": "Pbcn", "cell": {"a": 12.983, "b": 11.448, "c": 7.604}, "sites": [["Zn", "4c", 0, 0.1635, 0.25], ["C", "8d", 0.0993, 0.3094, 0.5721], ["C", "8d", 0.2384, 0.1218, 0.1961], ["N", "8d", 0.1683, 0.2303, 0.615], ["N", "8d", 0.2394, 0.235, 0.1854], ["H", "8d", 0.1565, 0.1542, 0.609], ["S", "8d", 0.0225, 0.2867, 0.0048], ["S", "8d", 0.1402, 0.0376, 0.2819], ["S", "8d", 0.1494, 0.4447, 0.6188]]}}, "values": {"formation_energy_eV_per_atom": 0.063, "energy_above_hull_meV_per_atom": 253, "cohesive_energy_eV_per_atom": 4.34, "band_gap_eV": 2.56, "gap_is_direct": true, "least_direct_gap_eV": 2.56, "density_g_per_cm3": 2.19, "volume_Å3_per_atom": 16.19, "magnetic_order": "none", "dimensions_of_bonding": 2, "is_polar": false, "nearest_neighbours_Å": {"N–H": 1.02, "C–N": 1.31, "C–S": 1.7, "Zn–S": 2.32}, "neighbours": {"Zn": "4 S (2 at 2.32 and 2 at 2.34 Å) [ZnS₄ tetrahedron, angles 105 to 113°]", "C1 and C2": "1 N at 1.31 to 1.33 Å and 2 S at 1.70 to 1.75 Å", "N1": "1 H at 1.02 Å, 1 C at 1.33 Å and 1 N at 1.35 Å (C–N–N 119°)", "N2": "1 C at 1.31 Å and 1 N at 1.35 Å (C–N–N 110°)", "H": "1 N at 1.02 Å, facing 1 S at 2.39 Å (N–H···S 147°)", "S1 and S2": "1 C at 1.70 to 1.72 Å and 1 Zn at 2.32 to 2.34 Å (C–S–Zn 100 to 104°)", "S3": "2 C at 1.73 and 1.75 Å (90° apart)"}, "lowest_mixture_of_other_formulas": [{"formula": "C", "share_of_atoms": 0.235}, {"formula": "(NH4)2S5", "space_group": "P2_1/c", "share_of_atoms": 0.221, "formation_energy_eV_per_atom": -0.3, "structure_is_from": "the Materials Project"}, {"formula": "S", "share_of_atoms": 0.221}, {"formula": "N2", "space_group": "P4_2/mnm", "share_of_atoms": 0.206, "formation_energy_eV_per_atom": -0.047, "structure_is_from": "the Materials Project"}, {"formula": "ZnS", "space_group": "F-43m", "share_of_atoms": 0.118, "formation_energy_eV_per_atom": -0.973, "structure_is_from": "the Materials Project"}], "energy_above_that_mixture_meV_per_atom": 253}, "measured": ["Measured at an unlisted temperature: a = 12.983 Å, b = 11.448 Å and c = 7.604 Å (Zhang et al., Acta Crystallographica E, 2007; COD 2215062). The relaxed volume is 2.6% smaller. In the measured cell, the relaxed fractional coordinates put every atom within 0.16 Å of its measured place.", "Measured: volume 16.62 Å³/atom (293 K, diffraction)."], "notes_on_the_results": {"notes": ["Through its 4 S, Zn shares corners with 4 C. Through its 1 N and 2 S, each C shares corners with 1 Zn and 1 C (C–S–C 90°).", "The strongest bonds, judged by their lengths, form layers, and the shortest contact between those is H–S at 2.39 Å. Between atoms other than H it is N–S at 3.30 Å.", "The relaxed crystal is itself among the listed phases, one from the Materials Project, and the Materials Project or the COD lists a sample in its space group.", "No moments survive from a start with parallel spins.", "The band gap is direct, at Γ."]}, "run_times": {"relaxation_and_ground_state": ["The learned potential PET-MAD, first guess at the structure, which DFT may not use (68 atoms): 21 s on 4 vCPUs (AMD EPYC).", "r²SCAN+rVV10 single point (68 atoms, 12 k-points, spin-polarised): 30 s on 16 vCPUs (Intel Xeon).", "r²SCAN+rVV10 relaxation, 2 runs (68 atoms): 20 s (54 k-points, 2 steps) and 28 s (12 k-points, 11 steps) on 16 vCPUs (AMD EPYC).", "r²SCAN+rVV10 single point with band energies, 2 runs (68 atoms, 12 k-points): 10 s (bands at 5 k-points) and 36 s (bands at 46 k-points) on 16 vCPUs (AMD EPYC).", "Together these used 34 vCPU-minutes."]}}